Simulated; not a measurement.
{"what": "Decomposition of RuOF4 in the gas", "formula": "RuOF4", "about": "The first step by which one uncharged molecule falls into two, in the gas, which competes with atomic layer deposition. Routes of several steps, chains of radicals, reactions between molecules and those on surfaces weren't searched, and any of them can be far faster. The molecule is a precursor, a co-reactant or a possible by-product of a cycle that deposits a conductor, and may never have been made. Formulas show which atoms are joined, and no multiple bonds.", "method": {"program": "The DFT code, in Gaussian basis sets, with all electrons and scalar relativity (X2C), but for the values that are marked as in plane waves.", "search": "The learned potential OrbMol-v2 searched each species' shapes, conformers and spins. It also ranked the breaking of every bond outside a ring, and the usual eliminations, in which an atom or group moves through a ring of up to six to another that then leaves. It sought the saddles of up to six with low products. DFT followed the loss of each ligand from a metal, and what the potential found likeliest of the rest. Retro-ene steps, those that break two bonds of a ring, and most within one alkyl group weren't searched.", "structures": "The lowest few forms of each low spin, and the saddles, were relaxed in PBE0-D3(BJ), which also gave the harmonic vibrations. That used x2c-TZVPPall on C and H, and the energies' basis on other atoms.", "energies": "Single points on those structures, each with a search for lower electronic states, in x2c-TZVPPall (quadruple zeta from K on) with added diffuse functions, and with no counterpoise correction. Open shells are unrestricted, and so is a singlet where that lowers it. Each species has the spin that is lowest in ωB97M-V, which is the main method, and a saddle has the molecule's. ωB97M(2) is a double hybrid, which can fail badly for a partly filled d shell.", "CCSD(T)": "On restricted Hartree–Fock orbitals, in x2c-TZVPPall, plus MP2's change on going to x2c-QZVPPall with added diffuse functions. Hf to Hg instead have cc-pwCVTZ-PP and cc-pwCVQZ-PP, with core potentials. The valence is correlated, with any shells just under it. It isn't extrapolated to a complete basis.", "plane_waves": "Four functionals that are used on metals' surfaces are shown for comparison, and enter no rate. They are PAW single points on the same structures and spins, with 10 Å or more between periodic images, and cutoffs centred on 510 or 570 eV. RPBE has no dispersion, and optB88-vdW is close kin to rev-vdW-DF2, so their agreement shows little.", "thermal_terms": "An ideal gas of rigid rotors with unscaled harmonic vibrations, in one conformer. The entropy of modes under about 100 cm⁻¹ is damped by Grimme's formula. All the methods share these terms, and the spin–orbit shift.", "charges_and_bond_orders": "Intrinsic charges come from the DFT code's own form of intrinsic atomic orbitals, and bond orders are Wiberg–Mayer indices in similar orbitals.", "rates": "A channel with a saddle has transition-state theory's rate, with no tunnelling. One without is a rough ceiling, as no path was calculated: the equilibrium constant, times the rate at which its products would rejoin at every collision of hard spheres 5 Å across. That ceiling and kT/h cap every channel. A barrier to rejoining, a change of spin or the need to line up can make the real rate lower by powers of ten. Each is then slowed to 100 Pa of N2 by Lindemann and Hinshelwood's formula, with strong collisions and harmonic states. They're forward rates alone, and an error of 10 kJ/mol changes one 8-fold at 300 °C. The shared entropies' error can be tenfold too, and isn't in the spread."}, "check_against_measurements": "On 30 measured transition metals' bond enthalpies (nearly all to F, Cl or methyl, and none of them to Zr or Hf), ωB97M-V is off by a mean of 18 kJ/mol (4.8%), and passes the marks that were set beforehand. On 19 measured enthalpies of splitting dimers (halides of Li, Na, K, Al, Ga, In, Sn and Fe, and Al2Me6), ωB97M-V is off by a mean of 5 kJ/mol (3.1%), and passes the marks that were set beforehand. Its cases on iron's chlorides hadn't all given a value. Those had too few cases like this molecule's fastest channel to check it. Against 5 measured rates of silanes' and aluminium alkyls' eliminations at high pressure, the rates were off by a mean factor of 18.1 in ωB97M-V, 19.8 in PBE0-D3(BJ) and 86.0 in r²SCAN-D4. As free-energy barriers, in ωB97M-V, 8 differences between them of over 0.2 eV (0.68 on average) were 29% off, and 100% had the right sign. So ωB97M-V missed our pass mark (tenfold, with differences under 50% off and 85% right in sign). No transition metal's rate was checked, nor the slowing at low pressure.", "searched": {"starts_of_the_molecule": 26, "channels_ranked_by_the_learned_potential": 3, "saddles_sought": 0, "saddles_that_it_found": 0}, "channels": [{"reaction": "RuOF4 → RuOF3 + F", "how": "a ligand leaves the metal", "products_less_the_molecule": {"enthalpy_at_298_K_kJ_per_mol": {"ωB97M-V": 273.5, "PBE0-D3(BJ)": 279.0, "r²SCAN-D4": 326.0, "ωB97M(2)": 298.0, "CCSD(T)": 286.3}, "agreement": "They agree on its sign, and span 52 kJ/mol, or 19% of ωB97M-V's.", "the_same_in_plane_waves": {"rev-vdW-DF2": 356.8, "r²SCAN+rVV10": 331.8, "optB88-vdW": 348.5, "RPBE": 306.2}, "spin–orbit_shift_within_those_kJ_per_mol (self-consistent two-component PBE0's)": -2.2, "PBE0-D3(BJ)_entropy_at_298_K_and_1_bar_J_per_mol_K": 171}, "ceiling_on_the_forward_rate_at_300_°C": {"log10_per_s_in_100_Pa_of_N2": {"ωB97M-V": -8.1, "PBE0-D3(BJ)": -8.5, "r²SCAN-D4": -12.1, "ωB97M(2)": -9.9, "CCSD(T)": -9.0}, "in_ωB97M-V": {"at_high_pressure": {"log10_per_s": -6.1, "Arrhenius_energy_kJ_per_mol": 272, "log10_of_the_prefactor_per_s": 18.7}, "log10_of_the_share_of_10_Pa_of_this_reactant_that_this_step_alone_would_split_at_equilibrium": -6.0}}}, {"reaction": "RuOF4 → RuF4 + O", "how": "a ligand leaves the metal", "products_less_the_molecule": {"enthalpy_at_298_K_kJ_per_mol": {"ωB97M-V": 316.7, "PBE0-D3(BJ)": 313.1, "r²SCAN-D4": 372.4, "ωB97M(2)": 386.0, "CCSD(T)": 333.7}, "agreement": "They agree on its sign, and span 73 kJ/mol, or 23% of ωB97M-V's.", "the_same_in_plane_waves": {"rev-vdW-DF2": 456.3, "r²SCAN+rVV10": 378.5, "optB88-vdW": 442.1, "RPBE": 395.9}, "spin–orbit_shift_within_those_kJ_per_mol (self-consistent two-component PBE0's)": -1.3, "PBE0-D3(BJ)_entropy_at_298_K_and_1_bar_J_per_mol_K": 168}, "spin": "Reaching the products' lowest spins needs a change of spin, whose crossing wasn't calculated.", "ceiling_on_the_forward_rate_at_300_°C": {"log10_per_s_in_100_Pa_of_N2": {"ωB97M-V": -11.4, "PBE0-D3(BJ)": -11.1, "r²SCAN-D4": -15.8, "ωB97M(2)": -17.0, "CCSD(T)": -12.7}, "in_ωB97M-V": {"at_high_pressure": {"log10_per_s": -10.1, "Arrhenius_energy_kJ_per_mol": 314, "log10_of_the_prefactor_per_s": 18.5}, "log10_of_the_share_of_10_Pa_of_this_reactant_that_this_step_alone_would_split_at_equilibrium": -8.0}}}], "oligomers": {"Ru2O2F8 → 2 RuOF4": {"enthalpy_at_298_K_kJ_per_mol": {"ωB97M-V": 19.5, "PBE0-D3(BJ)": 14.5, "r²SCAN-D4": 19.2, "ωB97M(2)": 24.3, "CCSD(T)": 26.0}, "agreement": "They agree on its sign, and span 12 kJ/mol, or 59% of ωB97M-V's.", "the_same_in_plane_waves": {"rev-vdW-DF2": 10.9, "r²SCAN+rVV10": 21.2, "optB88-vdW": 16.0, "RPBE": -9.9}, "spin–orbit_shift_within_those_kJ_per_mol (self-consistent two-component PBE0's)": 0.1, "PBE0-D3(BJ)_entropy_at_298_K_and_1_bar_J_per_mol_K": 135}, "log10_of_the_share_of_formula_units_that_are_single_in_10_Pa": {"100 °C": {"ωB97M-V": 0.0, "PBE0-D3(BJ)": 0.0, "r²SCAN-D4": 0.0, "ωB97M(2)": 0.0, "CCSD(T)": 0.0}, "200 °C": {"ωB97M-V": 0.0, "PBE0-D3(BJ)": 0.0, "r²SCAN-D4": 0.0, "ωB97M(2)": 0.0, "CCSD(T)": 0.0}, "300 °C": {"ωB97M-V": 0.0, "PBE0-D3(BJ)": 0.0, "r²SCAN-D4": 0.0, "ωB97M(2)": 0.0, "CCSD(T)": 0.0}, "400 °C": {"ωB97M-V": 0.0, "PBE0-D3(BJ)": 0.0, "r²SCAN-D4": 0.0, "ωB97M(2)": 0.0, "CCSD(T)": 0.0}}}, "these_channels_together": {"conditions": "10 Pa of the vapour in 100 Pa of N2. In ωB97M-V at 300 °C the fastest is RuOF4 → RuOF3 + F, which has only a ceiling. Each channel is weighted by the share of the formula units that are in its reactant.", "fastest_of_them_at_300_°C": "the same in every method", "log10_of_the_ceiling_on_the_forward_rate_per_s": {"100 °C": {"ωB97M-V": -20.3, "PBE0-D3(BJ)": -21.0, "r²SCAN-D4": -27.1, "ωB97M(2)": -23.4, "CCSD(T)": -21.9}, "200 °C": {"ωB97M-V": -12.8, "PBE0-D3(BJ)": -13.3, "r²SCAN-D4": -17.9, "ωB97M(2)": -15.1, "CCSD(T)": -14.0}, "300 °C": {"ωB97M-V": -8.1, "PBE0-D3(BJ)": -8.5, "r²SCAN-D4": -12.1, "ωB97M(2)": -9.9, "CCSD(T)": -9.0}, "400 °C": {"ωB97M-V": -4.8, "PBE0-D3(BJ)": -5.2, "r²SCAN-D4": -8.2, "ωB97M(2)": -6.4, "CCSD(T)": -5.7}}, "spread_across_methods_in_powers_of_ten": {"100 °C": 6.8, "200 °C": 5.1, "300 °C": 4.1, "400 °C": 3.3}, "°C_at_which_the_ceiling_on_the_forward_rate_reaches_0.01_per_s": {"ωB97M-V": 530, "PBE0-D3(BJ)": 545, "r²SCAN-D4": 675, "ωB97M(2)": 600, "CCSD(T)": 565}, "°C_at_which_RuOF4 → RuOF3 + F_alone_would_split_1%_of_10_Pa_of_its_reactant_at_equilibrium": {"ωB97M-V": 570, "PBE0-D3(BJ)": 585, "r²SCAN-D4": 730, "ωB97M(2)": 645, "CCSD(T)": 610}}, "species": [{"species": "RuOF4", "spin_in_ωB97M-V": "singlet", "spins_relaxed_in_DFT": ["singlet", "triplet"], "other_low_spins'_electronic_energies_over_it_kJ_per_mol": {"triplet": {"ωB97M-V": 43.7, "PBE0-D3(BJ)": 25.7, "r²SCAN-D4": 15.5, "ωB97M(2)": 45.7}}, "in_PBE0-D3(BJ)": {"ligands": [{"ligand": "F", "count": 4, "distances_Å": {"Ru–F": [1.828]}, "summed_bond_order": 0.66, "intrinsic_charge_e": -0.44}, {"ligand": "O", "count": 1, "distances_Å": {"Ru–O": [1.591]}, "summed_bond_order": 1.88, "intrinsic_charge_e": -0.28}], "centre's_charge_e": {"intrinsic": 2.05, "Bader": 2.5}, "dipole_moment_D": 2.13, "highest_filled_level_eV": -9.73, "orbital_gap_eV": 4.21, "zero_point_energy_kJ_per_mol": 35.1, "entropy_at_298_K_J_per_mol_K": 332, "atoms_Å": "Ru 0.000 0.000 0.000; F 0.581 -0.236 -1.717; F -0.294 -1.802 -0.088; F 0.529 -0.397 1.704; F 1.404 1.168 0.075; O -1.381 0.790 0.017"}}, {"species": "Ru2O2F8", "spin_in_ωB97M-V": "singlet", "spins_relaxed_in_DFT": ["singlet", "quintet"], "in_PBE0-D3(BJ)": {"ligands": [{"ligand": "F", "count": 6, "distances_Å": {"Ru–F": [1.825]}, "summed_bond_order": 0.67, "intrinsic_charge_e": -0.44}, {"ligand": "F", "count": 2, "distances_Å": {"Ru–F": [1.846]}, "summed_bond_order": 0.6, "intrinsic_charge_e": -0.47}, {"ligand": "O", "count": 2, "distances_Å": {"Ru–O": [1.588]}, "summed_bond_order": 1.91, "intrinsic_charge_e": -0.25}], "distances_from_the_first_centre_to_the_others_Å": [4.159], "first_centre's_charge_e": {"intrinsic": 2.05, "Bader": 2.5}, "atoms_Å": "Ru 0.000 0.000 0.000; F -0.929 0.637 1.436; F -0.674 1.514 -0.814; F 1.520 0.469 -0.890; F 1.189 -0.532 1.285; O -0.694 -1.286 -0.622; Ru -1.781 1.462 -3.462; F -2.587 2.804 -2.523; F -2.730 0.363 -2.338; F -0.494 0.159 -3.309; F -0.354 2.600 -3.494; O -2.419 1.388 -4.916"}}, {"species": "RuOF3", "spin_in_ωB97M-V": "doublet", "spins_relaxed_in_DFT": ["doublet", "quartet"], "in_PBE0-D3(BJ)": {"ligands": [{"ligand": "F", "count": 3, "distances_Å": {"Ru–F": [1.835]}, "summed_bond_order": 0.67, "intrinsic_charge_e": -0.48}, {"ligand": "O", "count": 1, "distances_Å": {"Ru–O": [1.616]}, "summed_bond_order": 1.85, "intrinsic_charge_e": -0.41}], "centre's_charge_e": {"intrinsic": 1.84, "Bader": 2.2}, "atoms_Å": "Ru 0.000 0.000 0.000; F 0.661 -0.743 -1.543; F 0.791 -0.855 1.418; F 1.314 1.294 -0.009; O -1.494 0.608 0.089"}}, {"species": "F", "spin_in_ωB97M-V": "doublet"}, {"species": "RuF4", "spin_in_ωB97M-V": "quintet", "spins_relaxed_in_DFT": ["singlet", "triplet", "quintet"], "other_low_spins'_electronic_energies_over_it_kJ_per_mol": {"triplet": {"ωB97M-V": 44.4, "PBE0-D3(BJ)": 62.2, "r²SCAN-D4": 68.3, "ωB97M(2)": 46.6}, "singlet": {"ωB97M-V": 39.6, "PBE0-D3(BJ)": 74.9, "r²SCAN-D4": 96.7, "ωB97M(2)": 38.8}}, "in_PBE0-D3(BJ)": {"ligands": [{"ligand": "F", "count": 4, "distances_Å": {"Ru–F": [1.836]}, "summed_bond_order": 0.72, "intrinsic_charge_e": -0.49}], "centre's_charge_e": {"intrinsic": 1.95, "Bader": 2.22}, "atoms_Å": "Ru 0.000 0.000 0.000; F 1.728 0.527 -0.330; F -1.610 -0.698 0.541; F 0.125 -1.275 -1.315; F -0.243 1.445 1.106"}}, {"species": "O", "spin_in_ωB97M-V": "triplet", "other_low_spins'_electronic_energies_over_it_kJ_per_mol": {"broken-symmetry singlet": {"ωB97M-V": 85.8, "PBE0-D3(BJ)": 72.3, "r²SCAN-D4": 61.5, "ωB97M(2)": 87.5}}}], "relaxed_again_in_plane_waves": {"method": "From the same search, relaxed in rev-vdW-DF2 with the spin held, and with vibrations by finite differences. Its entropy is harmonic, at 1 bar, with softer modes raised to 50 cm⁻¹.", "species": [{"species": "RuOF4", "in_rev-vdW-DF2": {"spin": "singlet", "entropy_at_298_K_J_per_mol_K": 339, "wavenumbers_cm⁻¹_(imaginary_as_negative)": "84 235 235 249 298 333 333 600 664 690 690 1061"}, "other_low_spins'_electronic_energies_over_it_kJ_per_mol": {"triplet": {"rev-vdW-DF2": 29.7, "r²SCAN+rVV10": 15.5, "optB88-vdW": 28.2, "RPBE": 22.7}}}, {"species": "Ru2O2F8", "in_rev-vdW-DF2": {"spin": "singlet", "entropy_at_298_K_J_per_mol_K": 551, "wavenumbers_cm⁻¹_(imaginary_as_negative)": "13 33 39 49 77 83 105 136 224 227 229 234 250 256 279 301 329 331 332 335 588 596 651 657 677 682 686 699 1059 1065"}, "other_low_spins'_electronic_energies_over_it_kJ_per_mol": {"quintet": {"rev-vdW-DF2": 51.6, "r²SCAN+rVV10": 11.3, "optB88-vdW": 45.4, "RPBE": 72.2}}}]}, "run_times": ["search over shapes, conformers and spins, with the learned potential OrbMol-v2, 4 runs (5 to 12 atoms): 22 to 88 s each on 4 vCPUs (AMD EPYC, Intel Xeon).", "rev-vdW-DF2 relaxations and vibrations in plane waves, in the DFT code, 2 runs (6 to 12 atoms): 2,389 to 3,508 s each on 8 vCPUs (AMD EPYC).", "single points in four functionals in plane waves, in the DFT code, 9 runs (1 to 12 atoms): 52 to 282 s each on 8 vCPUs (AMD EPYC).", "single points in four functionals in plane waves, in the DFT code, in which at least one calculation stopped for want of memory (12 atoms): 174 s on 8 vCPUs (AMD EPYC).", "single points in four functionals in plane waves, in the DFT code (12 atoms): 124 s on 16 vCPUs (AMD EPYC).", "PBE0-D3(BJ) relaxations and vibrations, in the DFT code, 5 runs (1 to 6 atoms): 5 to 3,072 s each on 4 vCPUs (AMD EPYC).", "single points in four functionals, with PBE0's charges and bond orders, in the DFT code, 9 runs (1 to 6 atoms): 4 to 271 s each on 4 vCPUs (AMD EPYC).", "survey of the ways to fall apart, with the learned potential OrbMol-v2 (6 atoms): 31 s on 4 vCPUs (AMD EPYC).", "PBE0 single points without and with spin–orbit coupling, in the DFT code, 5 runs (1 to 6 atoms): 4 to 39 s each on 4 vCPUs (AMD EPYC).", "CCSD(T) in a triple-zeta basis, and MP2 in a quadruple-zeta one, in the DFT code, 3 runs (5 to 6 atoms): 74 to 272 s each on 8 vCPUs (AMD EPYC).", "PBE0-D3(BJ) relaxations and vibrations, in the DFT code (12 atoms): 2,896 s on 16 vCPUs (AMD EPYC).", "single points in four functionals, with PBE0's charges and bond orders, in the DFT code (12 atoms): 732 s on 8 vCPUs (AMD EPYC).", "PBE0 single points without and with spin–orbit coupling, in the DFT code (12 atoms): 82 s on 8 vCPUs (AMD EPYC).", "CCSD(T) in a triple-zeta basis, and MP2 in a quadruple-zeta one, in the DFT code (12 atoms): 36 s on one H200.", "CCSD(T) in a triple-zeta basis, and MP2 in a quadruple-zeta one, in the DFT code, 2 runs (1 atoms): 3 to 4 s each on 4 vCPUs (AMD EPYC)."]}